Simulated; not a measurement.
{"title": "Selective deposition: Ru(EtCp)₂ [bis(ethylcyclopentadienyl)ruthenium] on a layer of the inhibitor AcOH [acetic acid] on amorphous TiO₂ with 4.1 OH per nm²", "layer": {"each_molecule_binds_by": "AcOH + OH* → C₂H₃O₂* + H₂O", "molecules_in_the_full_cell": 6, "molecules_per_nm2": 4.1, "note": "The layer is taken as given here, whether or not it would form and last at a process's temperature."}, "notation": "A star marks what is bound to the surface, and an inhibitor's group is written as its formula in square brackets.", "series": [{"series": "Selective deposition: Ru(EtCp)₂ [bis(ethylcyclopentadienyl)ruthenium] on a layer of AcOH [acetic acid] on each surface", "what_changes": "the surface"}, {"series": "Selective deposition: each precursor on a layer of AcOH [acetic acid] on amorphous TiO₂ with 4.1 OH per nm²", "what_changes": "the precursor"}, {"series": "Selective deposition: Ru(EtCp)₂ [bis(ethylcyclopentadienyl)ruthenium] on a layer of each inhibitor on amorphous TiO₂ with 4.1 OH per nm²", "what_changes": "the inhibitor"}], "method": {"slab": "The slab is a free film of fixed area, which a learned potential quenched from the melt and r²SCAN+rVV10 relaxed. Its lower part is held, and its back is bare. r²SCAN+rVV10 chose the places of three split water molecules on top, and found none of the potential's annealed forms lower. Learned potentials proposed the layer's packing. For this record DFT relaxed all but the 47 held atoms of the slab's 147 (Ti₃₆C₁₂H₁₈O₈₁), in a periodic cell of 13.00 by 13.00 Å at 120° (1.46 nm²) that is 30 Å high. Those atoms and that height are the full layer's.", "dft": "Plane-wave PAW DFT, with a cutoff of 540 eV (around which the plane waves fade out), the Γ point alone, Gaussian smearing of 0.01 eV and a dipole correction. Each gas is one molecule in a box, at the same cutoff. Structures were converged on r²SCAN+rVV10's own forces, to 0.05 eV/Å, or at worst 0.1, unless a doubt says otherwise, by our optimiser, in which a learned potential only chooses the next point. Each energy is then a single point with a search for lower electronic states, magnetic ones included. The values in HSE06-D3(BJ), optB88-vdW and rev-vdW-DF2 are such single points on r²SCAN+rVV10's structures, and not those methods' own minima or saddles.", "search": "The structures were proposed by the potential PET-MAD (PET-MAD-S 1.6, learned from r²SCAN without spin), with D3(BJ) added. For binding, the whole precursor was dropped on the layer from up to 30 starts, and the lowest were briefly annealed with the layer. A reaction's own start counts as bound too, unless the potential's way in to it has a hump that would hinder it. A lower start behind such a hump is noted, or listed as a reaction if it binds by over 1.8 eV. Each search's energies count from the lowest, in DFT, of a few forms of the layer alone, among them any lower one that it had itself made. These reactions were searched, unless a note says otherwise: the sort that is fastest on the clean face and up to two others, at the roomiest places that the layer leaves, and the likeliest of a few sorts of attack on the inhibitor. For each, the precursor was lowered into the layer from up to 30 starts, held with its bonds half made, and annealed. The lowest structures were climbed to saddles, or scanned along those bonds. Where the top was low, the precursor was also drawn back out by stages, to look for a higher point on its way in. DFT then converged the best path's top and its products, but didn't follow the path between them. A saddle has a negative curvature in DFT along the reacting bonds, and may have soft unstable motions besides. Where none was reached, the top is a structure that springs held, without the springs' energy, which can lie above or below the true saddle. Where the way in has a top too, the values are for the one whose free energy at 500 K is estimated to be higher, and each rate takes whichever is higher by its own method and temperature. A second learned potential also annealed some of the best structures, and its structure is used where DFT found that clearly lower. A lower pose or path, or another reaction altogether, may exist.", "warnings": "The optimiser's points go through the program's interface for dynamics, which can warn of a trajectory's energy whenever the search jumps to an unrelated structure. A real change of electronic state at a given structure shows against its single point, and is then listed as a doubt.", "states": "All of these are r²SCAN+rVV10's, unless a key names another method. An atom's number is its place in the cell, and a bonded neighbour is any atom within about 1.3 times the sum of the covalent radii, which at a saddle can be a mere contact. Energies count from the surface before the step, with any arriving gas far away. A slab's gap and edges are those of the whole thin slab at its k-points, surface states and underside included, so they aren't the material's own. The dipole is the whole cell's, and is positive where its positive end is on top. The room above a site is the mean distance to the inhibitors' nearest heavy atom from points 1.5, 3 and 4.5 Å above it, each counted up to 6 Å. Positions are those of the precursor and the atoms that hold it, with the vacuum along +z.", "rates": "Rates are by transition-state theory, from each named method's energies on r²SCAN+rVV10's structures, with a value for each temperature. The spread is the range of the methods' logarithms. rev-vdW-DF2 and optB88-vdW are close kin, so their agreement shows little. Gases are ideal, with their translation, rigid rotation, symmetry number and spin. Estimated vibrations come from a rule of ours, which turns a gas's rigid motions into soft vibrations and is fitted to calculated ones, so their prefactors are only typical ones. On 919 calculated states, most of them outside that fit, it misses the free energy's thermal part by 12% on average (about 13-fold in a rate at 280 °C), and by far more with bulky ligands, so it's shifted to match a like calculated state where there is one. For a bulky precursor that is bonded or reacting on an insulator's layer, that shift instead comes from fits of ours to how tightly its structure is held, made on about 4,000 calculated states. With each face left out in turn, they miss those states' thermal part by 5% on average (about threefold in a rate at 250 °C). They're less sure in the most crowded states, and at a top that is no saddle. Every site is taken to cover 0.2 nm², to match the calculated one, to ignore its neighbours and to trap each molecule that strikes it while it's empty. Desorption follows from that by detailed balance. “At once” marks a constant over kT/h, about 10¹³ s⁻¹, where this theory fails and no spread is given. A reaction's rate is how fast an unreacted site is converted for good, if that were its only reaction. A product can fall back until its by-product leaves, or until a further step uses it up, which is assumed to take a second. Only the time that a site spends unreacted is counted, so a rate can exceed that step's. The rate includes the wait for a molecule, so it can't exceed the collisions, and methods that all reach that limit may still differ on the barrier. Tunnelling, other conformers and a weakly bound molecule's free gliding are left out, so the spread isn't the whole error. These are single steps on an ideal face, and not rates of growth."}, "known_errors": ["A second check judged r²SCAN+rVV10's mean errors by pass marks that we fixed beforehand. Its measurements are mostly of small molecules, and its desorptions mostly of weakly bound ones, near 200 K. The 55 free-energy barriers to desorption from metals were 22% off, mostly too high, which passes, but is no better than guessing one value for all (rev-vdW-DF2 was 30% off, mostly too low, and misses). Without Au and Ag r²SCAN+rVV10's error is 32%, which would miss. The 31 on bare oxides and graphite were 18% off, which passes (rev-vdW-DF2 was 29% off, and misses). The 20 prefactors of desorption were 1.5 decades off, mostly too high, which only just passes, but is no better than guessing one value for all. The 16 free-energy barriers to a first reaction on metals were 26% off, mostly too low, which misses (rev-vdW-DF2 was 26% off, mostly too low, and misses). The 14 free-energy barriers to a layer's decomposition on metals were 51% off, mostly too high, which misses, and is no better than guessing one value for all (rev-vdW-DF2 was 50% off, and misses). The worst was four times too high, in a perfect layer that left its fragments no free site, and 3 more layers gave no value. The 10 chances that a precursor reacts at a collision were 4.2 decades off, too high in 8, which misses, and is no better than guessing one value for all (rev-vdW-DF2 was 4.0 decades off, too high in 8, and misses). About half of those references are our estimates from the dose that saturates a face, whereas the calculation is for its best site. The 12 chances that H₂ or CH₄ reacts at a collision with a metal were 1.6 decades off, too high in 12, which passes (rev-vdW-DF2 was 1.0 decades off, too high in 10, and passes). The 43 full layers' densities were 27% off, which misses. On metals the outcome was right for 42 of 43 molecules that react on heating, and 18 of 27 that leave whole, which misses. Another 5 of its slowest cases hadn't ended. No rate was checked for a precursor of Mo, Ru or Hf, on a native oxide, or for any precursor on a layer.", "The layer is one packing in a small periodic cell, on an ideal slab, and a missing molecule repeats in every cell. A real layer has a range of gaps, and boundaries and dirt, and can spread aside to make room. A co-reactant can also change it, as by hydrolysing a silane's remaining ligands. So these numbers don't say whether a real film grows. No barrier in a layer has been checked against a measurement.", "Forty cases on layers were searched again, from another seed and with twice the effort. In r²SCAN+rVV10, 76 bound states moved by 0.06 eV on average (5% of the binding), and three were lower by 0.2 to 0.9 eV. 126 reactions' tops moved by 0.15 eV (13% of their mean distance from the gas's level): 12 were lower by 0.2 to 1.3 eV, and 14 higher by 0.2 to 1.0. Both searches share their potentials and their rules for sites, and can miss the same path.", "Outside the rates, energies are electronic ones, extrapolated to no smearing, with no zero-point, thermal or entropy terms and no spin–orbit coupling. They hold for this slab and coverage, and the slab's size wasn't varied for this case.", "These are calculated steps on ideal slabs, and no forecast of whether or where a film grows, even where the methods agree. A rule that we built on such steps called 22 of 50 published cases of selective deposition rightly (44%), where always saying “no selectivity” gets 25."], "on_the_full_layer": {"the_layer_alone": {"room_above_the_roomiest_site_Å": 3.5, "gap_eV": {"r²SCAN+rVV10": 2.88, "HSE06-D3(BJ)": 4.14}, "band_edges_from_the_vacuum_eV": {"r²SCAN+rVV10": {"highest_filled": -6.67, "lowest_empty": -3.8}, "HSE06-D3(BJ)": {"highest_filled": -7.51, "lowest_empty": -3.37}}, "dipole_e_Å": 1.1}, "binding": {"value": {"quantity": "adsorption energy of the whole precursor, which is negative where it binds", "eV": {"r²SCAN+rVV10": -0.98, "HSE06-D3(BJ)": -1.14, "optB88-vdW": -1.27, "rev-vdW-DF2": -0.89}, "agreement": "The slab's 4 methods with dispersion agree on the sign, and span 0.38 eV, or 39% of r²SCAN+rVV10's value."}, "shortest_distances_Å": {"its H to an inhibitor's O": 2.4}, "height_of_its_Ru_above_the_undisturbed_layer's_highest_heavy_atom_Å": 0.0, "bader_charge_of_the_bound_molecule_e": 0.02}, "reactions": [{"sort": "an attack at the O that anchors the inhibitor, with a ligand going to the face's Ti", "equation": "[C₂H₃O₂]* + Ru(EtCp)₂ → EtCp* + [C₂H₃O₂]Ru(EtCp)*", "outcome": "Its products didn't keep their bonds as DFT relaxed them."}], "not_searched": ["The layer leaves no site for exchange of its EtCp with the face's O–H.", "The clean face's reaction Ru(EtCp)₂ → Ru(EtCp)* + EtCp* wasn't searched here."], "rates": {"celsius": [150, 250, 350], "gas_pressure_Pa": 10, "log10_collisions_with_a_site_per_second": [4.2, 4.1, 4.1], "the_whole_molecule": {"vibrations": "estimated", "entropy_of_adsorption_J_per_mol_K_at_250_C_and_1_bar": -198, "desorption": {"log10_prefactor_per_second_at_250_C": 18.2, "arrhenius_activation_energy_eV_at_250_C": {"r²SCAN+rVV10": 0.87, "rev-vdW-DF2": 0.78, "optB88-vdW": 1.16, "HSE06-D3(BJ)": 1.03}, "log10_rate_constant_per_second": {"r²SCAN+rVV10": [7.9, 9.9, 11.2], "rev-vdW-DF2": [8.9, 10.7, 11.9], "optB88-vdW": [4.4, 7.1, 8.9], "HSE06-D3(BJ)": [6.0, 8.4, 9.9], "spread": [4.5, 3.6, 3.0]}}, "log10_share_of_sites_taken_if_it_did_not_react": {"r²SCAN+rVV10": [-3.7, -5.7, -7.1], "rev-vdW-DF2": [-4.8, -6.6, -7.8], "optB88-vdW": [-0.5, -3.0, -4.8], "HSE06-D3(BJ)": [-1.8, -4.2, -5.8], "spread": [4.3, 3.6, 3.0]}}}, "notes_on_the_results": {"doubts": ["No reaction with lasting products was found, which doesn't show that there is none."]}}, "notes_on_the_results": {"doubts": ["This is one patch of 1.5 nm² of one glass, whose sites differ from each other and from other patches'. It has a hollow about 5 Å deep. In r²SCAN+rVV10 its three water molecules gain 1.35, 1.05 and 0.44 eV in turn, so the last is too weakly bound to stay even in moist air, and the second would probably desorb in a hot, dry reactor."]}, "run_times": ["annealing of the layer with the learned potential PET-MAD and D3(BJ), 2 runs (142 to 147 atoms): 449 to 777 s each on 16 vCPUs (AMD EPYC).", "search for the precursor's poses on the layer with the learned potential PET-MAD and D3(BJ), 2 runs (175 to 180 atoms): 1,038 to 1,388 s each on 16 vCPUs (AMD EPYC).", "search for the precursor's reaction in the layer with the learned potential PET-MAD and D3(BJ), 3 runs (175 to 180 atoms): 2,697 to 4,432 s each on 16 vCPUs (AMD EPYC).", "r²SCAN+rVV10 relaxation of a molecule in the DFT code, with the learned potential PET-MAD choosing the steps, 2 runs (33 atoms): 48 to 336 s each on 16 vCPUs (AMD EPYC).", "r²SCAN+rVV10 single point of a molecule in the DFT code, with a search for lower electronic states (33 atoms): 36 s on 16 vCPUs (AMD EPYC).", "r²SCAN+rVV10 relaxation, with the learned potential PET-MAD choosing the steps, 17 runs (142 to 180 atoms): 43 to 554 s each on 16 vCPUs (AMD EPYC, Intel Xeon).", "anneals by molecular dynamics, and relaxations with a learned potential, and not DFT, 3 runs (175 to 180 atoms): 154 to 190 s each on one shared H100.", "r²SCAN+rVV10 single point, with a search for lower electronic states, 7 runs (142 to 180 atoms): 142 to 391 s each on 16 vCPUs (AMD EPYC, Intel Xeon).", "rev-vdW-DF2 single point, with a search for lower electronic states, 3 runs (142 to 180 atoms): 58 to 85 s each on 16 vCPUs (AMD EPYC, Intel Xeon).", "optB88-vdW single point, with a search for lower electronic states, 3 runs (142 to 180 atoms): 62 to 72 s each on 16 vCPUs (AMD EPYC).", "HSE06-D3(BJ) single point, with a search for lower electronic states, 3 runs (142 to 180 atoms): 18 to 21 s each on one H200.", "rev-vdW-DF2 single point of a molecule in the DFT code, with a search for lower electronic states (33 atoms): 32 s on 16 vCPUs (AMD EPYC).", "optB88-vdW single point of a molecule in the DFT code, with a search for lower electronic states (33 atoms): 22 s on 16 vCPUs (AMD EPYC).", "HSE06-D3(BJ) single point of a molecule in the DFT code, with a search for lower electronic states (33 atoms): 10 s on one H200.", "r²SCAN+rVV10 search for a saddle in the DFT code, with the learned potential PET-MAD choosing the steps, 2 runs (175 atoms): 148 to 186 s each on 16 vCPUs (AMD EPYC).", "r²SCAN+rVV10 relaxation of a molecule in the DFT code, with the learned potential PET-MAD choosing the steps (17 atoms): 26 s on 8 vCPUs (AMD EPYC).", "r²SCAN+rVV10 single point of a molecule in the DFT code, with a search for lower electronic states (17 atoms): 52 s on 8 vCPUs (AMD EPYC).", "rev-vdW-DF2 single point of a molecule in the DFT code, with a search for lower electronic states (17 atoms): 24 s on 8 vCPUs (AMD EPYC).", "optB88-vdW single point of a molecule in the DFT code, with a search for lower electronic states (17 atoms): 18 s on 8 vCPUs (AMD EPYC).", "HSE06-D3(BJ) single point of a molecule in the DFT code, with a search for lower electronic states (17 atoms): 34 s on 8 vCPUs (AMD EPYC).", "rev-vdW-DF2 single points on 4 structures in the DFT code, with a search for lower electronic states (175 atoms): 252 s on 16 vCPUs (AMD EPYC).", "optB88-vdW single points on 4 structures in the DFT code, with a search for lower electronic states (175 atoms): 234 s on 16 vCPUs (AMD EPYC).", "HSE06-D3(BJ) single points on 4 structures in the DFT code, with a search for lower electronic states (175 atoms): 79 s on one H200."]}